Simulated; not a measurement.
{"formula": "Y3PdPt2In3", "space_group": "P-62m", "property": "electron–phonon coupling and superconductivity", "method": {"name": "Harmonic phonons and their coupling to the electrons by linear response in PBEsol, with spin–orbit coupling, and then the isotropic Eliashberg equations, with an assumed μ* of 0.13, the conventional value (arXiv:cond-mat/9604124), which we take at the phonons' root mean square energy", "program": "dft", "known_error": "In our tests on 11 heavy superconductors it gave 0.4 to 3.4 times the measured transition temperatures, and typically 0.8 times."}, "notes": ["The mesh of phonons stands for a supercell 11 Å wide. The electrons' smearing of 0.4 eV, with which the phonons were calculated, can hide a weak charge-density wave. For the sums over the Fermi surface, the phonons and their coupling were interpolated onto a much denser mesh.", "Spin fluctuations are left out, and if they are strong here they would lower the transition, or remove it.", "Our own script gets the gap at 0 K, which is Δ and not 2Δ, from the isotropic transition by Mitrović's fit, the coherence length from that gap, and the penetration depth from λ and the plasma energy, as means over directions for a crystal without defects.", "It's in PBEsol since we don't run r²SCAN's linear response with spin–orbit coupling."], "caution": "Some of these results are doubtful; see the notes after them.", "values": {"electron_phonon_coupling_lambda": 0.42, "lambda_by_the_element_that_moves": {"Y": 0.14, "Pd": 0.05, "Pt": 0.1, "In": 0.14}, "three_lowest_branches_share_of_lambda_percent": 22, "most_strongly_coupled_share_of_the_zone_that_gives_half_of_lambda_percent": 42, "superconducting_temperature_K": 0.33, "superconducting_temperature_at_other_mu_star_K": {"0.10": 0.71, "0.16": 0.12}, "superconducting_temperature_anisotropic_K": 0.37, "superconducting_temperature_by_mcmillans_formula_K": 0.38, "superconducting_temperature_by_allen_and_dynes_formula_K": 0.39, "superconducting_gap_meV": 0.05, "london_penetration_depth_nm": 66, "coherence_length_nm": 1200, "sommerfeld_coefficient_with_phonon_enhancement_mJ_per_K2_per_mol_of_formula_units": 20, "states_of_both_spins_at_fermi_level_per_eV_per_atom": 0.67, "plasma_energy_eV": 3.6, "root_mean_square_fermi_speed_1e6_m_per_s": 0.39, "coupling_weighted_logarithmic_mean_phonon_energy_meV": 12, "coupling_weighted_root_mean_square_phonon_energy_meV": 14, "lambda_times_mean_square_phonon_energy_meV2": 85, "phonon_energy_below_which_half_of_lambda_lies_meV": 13, "highest_phonon_energy_meV": 25}, "structure": {"cell": {"a": 7.677, "c": 3.817}, "sites": [["Y", "3f", 0.4107, 0, 0], ["Pd", "1a", 0, 0, 0], ["Pt", "2d", "1/3", "2/3", 0.5], ["In", "3g", 0.7422, 0, 0.5]], "relaxed_in": "r²SCAN", "starting_structure": "a calculated one from the Open Quantum Materials Database"}, "ground_state": {"method": "r²SCAN", "program": "dft", "energy_above_hull_meV_per_atom": 0, "magnetic_order": "none"}, "notes_on_the_results": {"notes": ["The values aren't for the structure given, but for the one to which it relaxes again in PBEsol without spin–orbit coupling, where its volume is 2.7% smaller.", "The anisotropic transition temperature is from equations that let the gap vary over the Fermi surface, and follow the density of states away from the Fermi level. At a quarter of that temperature, the middle 90% of the states at the Fermi level have gaps of 0.046 to 0.064 meV, a spread of 33% of their mean. With a transition under 1 K, that spread is unsure, and isn't among the values.", "With an eighth of the points on the mesh for the Fermi surface, λ comes out within 1%, and the transition within 0.1 K. The full mesh's density of states is within 3% of the converged one. The phonons' own mesh wasn't refined. At q = (0, 0, 0.5) and q = (0.5, 0, 0.5) in the reciprocal axes of the cell that is given, where a distortion would double the primitive cell, the phonons are merely interpolated, so an instability there could be missed."]}, "run_times": {"this_property": ["PBEsol single point, 2 runs (9 atoms): 13 s (54 k-points) and 25 s (637 k-points) on 4 vCPUs (Intel Xeon).", "PBEsol relaxation (9 atoms, 250 k-points, 6 steps): 43 s on 4 vCPUs (Intel Xeon).", "PBEsol relaxation (9 atoms, 637 k-points, 6 steps): 21 s on 16 vCPUs (Intel Xeon).", "PBEsol+SOC DFPT electron–phonon coupling with its ground state, Boltzmann resistivity and Eliashberg equations (9 atoms, 324 k-points, 12-point q-mesh, 6,144-point fine k- and q-mesh): 1.9 h on 60 vCPUs (Intel Xeon).", "Together these used 114 vCPU-hours."]}}